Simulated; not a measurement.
{"formula": "Ba2CaPt4Sb3", "space_group": "P-4m2", "property": "electric field gradients and quadrupole couplings", "method": {"name": "r²SCAN+rVV10", "program": "dft", "known_error": "These runs use's own PAW data, which differ from the ground state's."}, "notes": ["The gradients are for atoms at rest. Vzz is the tensor's principal value of largest size. A coupling is the size of eQVzz/h, for the isotope's tabulated quadrupole moment Q (Stone, IAEA, INDC(NDS)-0833, 2021). A site's number counts its element's sites in the structure's order.", "Spin–orbit coupling is left out, which can move the gradients at and beside Pt and Sb. In our tests it moved some heavy elements' by next to nothing, and Bi's in Bi₂Se₃ by over half."], "caution": "Some of these results are doubtful; see the notes after them.", "structure": {"cell": {"a": 4.72, "c": 10.934}, "sites": [["Ba", "2g", 0, 0.5, 0.2638], ["Ca", "1a", 0, 0, 0], ["Pt", "1c", 0.5, 0.5, 0.5], ["Pt", "1d", 0, 0, 0.5], ["Pt", "2g", 0, 0.5, 0.8619], ["Sb", "1b", 0.5, 0.5, 0], ["Sb", "2g", 0, 0.5, 0.6197]], "relaxed_in": "r²SCAN+rVV10", "starting_structure": "a calculated one from the Alexandria database"}, "values": {"sites": {"Ba": {"Vzz_1e21_V_per_m2": -4.4, "asymmetry": 0.92, "isotope": "137Ba", "quadrupole_coupling_size_MHz": 25.1, "highest_NQR_line_MHz": 14.2}, "Ca": {"Vzz_1e21_V_per_m2": 3.54, "asymmetry": 0.0, "isotope": "43Ca", "quadrupole_coupling_size_MHz": 3.49, "highest_NQR_line_MHz": 0.749}, "Pt1": {"Vzz_1e21_V_per_m2": 4.41, "asymmetry": 0.0, "Vzz_axis": "along c"}, "Pt2": {"Vzz_1e21_V_per_m2": 0.09, "asymmetry": 0.0, "Vzz_axis": "along c"}, "Pt3": {"Vzz_1e21_V_per_m2": 43.5, "asymmetry": 0.17, "Vzz_axis": "at right angles to c"}, "Sb1": {"Vzz_1e21_V_per_m2": 6.25, "asymmetry": 0.0, "isotope": "121Sb", "quadrupole_coupling_size_MHz": 82.1, "highest_NQR_line_MHz": 24.6}, "Sb2": {"Vzz_1e21_V_per_m2": 2.46, "asymmetry": 0.94, "isotope": "121Sb", "quadrupole_coupling_size_MHz": 32.3, "highest_NQR_line_MHz": 8.62}}}, "ground_state": {"method": "r²SCAN+rVV10", "program": "dft", "energy_above_hull_meV_per_atom": 69, "magnetic_order": "none"}, "notes_on_the_results": {"notes": ["At Pt2, a coarser mesh of k-points changes the gradient by 28%.", "By Löwdin's projections in the DFT code, Pt1's d orbitals hold 9.14 electrons, and dxy + dx²−y² − (dxz + dyz)/2 − dz² is 0.00, with z along the axis of Vzz; Pt2's d orbitals hold 9.14 electrons, and dxy + dx²−y² − (dxz + dyz)/2 − dz² is +0.02, with z along the axis of Vzz; Pt3's d orbitals hold 9.17 electrons, and dxy + dx²−y² − (dxz + dyz)/2 − dz² is −0.04, with z along the axis of Vzz. These counts move charge from anions to cations, so they compare only between sites with like neighbours, and to about 0.03 electron. A positive imbalance makes Vzz more positive, but uneven p orbitals, which aren't counted, often outweigh it.", "The gradient at Pt1, Pt2 and Pt3 is what is left of large parts that cancel.", "At Ba, Ca, Sb1 and Sb2, a coarser mesh of k-points may change the gradient by up to a quarter, or by 0.04 × 10²¹ V/m² where it is small.", "We haven't compared a gradient at Pt1, Pt2 and Pt3 with measurement, so the known error doesn't cover it.", "Where the asymmetry is near 1, Vzz's sign and axis say little."]}, "run_times": {"this_property": ["r²SCAN+rVV10 single point with electric field gradients (10 atoms, 1,620 k-points): 3.2 min on 4 vCPUs (Intel Xeon).", "r²SCAN+rVV10 single point with electric field gradients on a coarser k-mesh as a check (10 atoms, 768 k-points): 1.9 min on 4 vCPUs (Intel Xeon).", "r²SCAN+rVV10 single point (10 atoms, 384 k-points): 59 s on 4 vCPUs (AMD EPYC).", "Together these used 24 vCPU-minutes."]}}